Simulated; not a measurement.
{"formula": "MgSeO4", "space_group": "Pnma", "property": "phonon spectrum", "method": {"name": "harmonic phonons by finite displacements in r²SCAN", "program": "The DFT code for the forces and phonopy 4.13 for the interpolation, with our own scripts for the force constants and sums", "known_error": "In our tests of r²SCAN on insulators without moments, the highest optical frequency at Γ, without any longitudinal shift, was typically 1.3% from the measured one (91 crystals) and the entropy at 298 K 1.2% (62), with nine in ten within about 6 and 4%, but one soft polar mode was 30% too low."}, "notes": ["The force constants are from frozen waves at 8 distinct wavevectors, on a superlattice that is at least 9 Å across.", "The LO–TO splitting is from Born charges and ε∞ found by perturbation theory with r²SCAN.", "The optical frequencies at Γ are without the shift of the longitudinal modes.", "On a superlattice under 10 Å across the displacements may be off by 5% or more, since it has few of the long waves on which they rest.", "The sums over the modes are given whether or not the crystal survives to each temperature, and leave out anharmonicity and thermal expansion.", "An instability between the calculated wavevectors could be missed, as could a weak one to a uniform strain.", "The Debye temperature is that of a Debye spectrum with the same mean frequency, and can lie far from the usual one, which rests on the sound waves.", "The dispersion's lines are in the reciprocal axes of the conventional cell, and run from Γ up to the wave that doubles the primitive cell. A point with * is interpolated, which is least sure for the lowest branches, and can make a real mode imaginary. At ζ = 0 the longitudinal modes have their shift for that direction. On a superlattice under 10 Å across, a low mode with * can be off by half or more, as one was in our test of HfVGe.", "Wavevectors q are in the reciprocal axes of the conventional cell.", "The remaining notes are on the crystal's structure and ground state.", "The gap in r²SCAN is typically 20 to 30% too narrow, by our tests."], "structure": {"cell": {"a": 9.035, "b": 6.712, "c": 4.918}, "sites": [["Mg", "4a", 0, 0, 0], ["Se", "4c", 0.1808, 0.25, 0.4756], ["O", "4c", 0.1219, 0.25, 0.7941], ["O", "4c", 0.3644, 0.25, 0.4444], ["O", "8d", 0.1247, 0.0467, 0.3281]], "relaxed_in": "r²SCAN", "starting_structure": "a calculated one from the Materials Project"}, "values": {"has_imaginary_modes": false, "highest_frequency_cm-1": 991, "optical_frequencies_at_gamma_cm-1": [67, 100, 104, 119, 124, 129, 131, 137, 151, 160, 173, 175, 181, 182, 185, 188, 193, 203, 232, 232, 235, 235, 240, 259, 266, 274, 289, 296, 311, 331, 347, 353, 363, 369, 382, 382, 395, 401, 402, 407, 409, 420, 421, 422, 430, 434, 439, 455, 492, 500, 520, 530, 559, 808, 815, 817, 818, 833, 841, 859, 885, 912, 925, 934, 934, 943, 946, 947, 963], "highest_longitudinal_frequency_at_gamma_cm-1": 991, "frequencies_at_zone_boundary_cm-1": {"q = (1/2, 0, 0)": [50, 50, 64, 64, 113, 113, 120, 120, 136, 136, 140, 140, 161, 161, 177, 177, 191, 191, 197, 197, 208, 208, 214, 214, 245, 245, 254, 254, 299, 299, 336, 336, 344, 344, 346, 346, 377, 377, 393, 393, 404, 404, 411, 411, 417, 417, 425, 425, 433, 433, 495, 495, 506, 506, 548, 548, 814, 814, 826, 826, 849, 849, 884, 884, 918, 918, 937, 937, 953, 953, 957, 957], "q = (0, 1/2, 0)": [83, 83, 83, 83, 103, 103, 105, 105, 113, 113, 148, 148, 169, 169, 175, 175, 195, 195, 197, 197, 206, 206, 232, 232, 240, 240, 257, 257, 302, 302, 307, 307, 332, 332, 353, 353, 378, 378, 394, 394, 396, 396, 406, 406, 411, 411, 419, 419, 452, 452, 456, 456, 546, 546, 558, 558, 812, 812, 818, 818, 836, 836, 871, 871, 920, 920, 923, 923, 958, 958, 980, 980], "q = (1/2, 1/2, 0)": [83, 83, 83, 83, 100, 100, 100, 100, 137, 137, 137, 137, 171, 171, 171, 171, 200, 200, 200, 200, 219, 219, 219, 219, 256, 256, 256, 256, 296, 296, 296, 296, 336, 336, 336, 336, 387, 387, 387, 387, 406, 406, 406, 406, 425, 425, 425, 425, 443, 443, 443, 443, 550, 550, 550, 550, 819, 819, 819, 819, 854, 854, 854, 854, 921, 921, 921, 921, 968, 968, 968, 968], "q = (1/2, 0, 1/2)": [83, 83, 96, 96, 117, 117, 126, 126, 126, 126, 162, 162, 169, 169, 176, 176, 183, 183, 196, 196, 198, 198, 211, 211, 225, 225, 261, 261, 268, 268, 299, 299, 344, 344, 346, 346, 364, 364, 391, 391, 404, 404, 405, 405, 434, 434, 437, 437, 449, 449, 490, 490, 510, 510, 556, 556, 811, 811, 822, 822, 863, 863, 867, 867, 932, 932, 941, 941, 948, 948, 958, 958], "q = (0, 0, 1/2)": [98, 98, 112, 112, 117, 117, 126, 126, 142, 142, 147, 147, 159, 159, 172, 172, 179, 179, 190, 190, 215, 215, 222, 222, 227, 227, 229, 229, 288, 288, 306, 306, 313, 313, 352, 352, 363, 363, 401, 401, 406, 406, 411, 411, 423, 423, 440, 440, 443, 443, 490, 490, 515, 515, 554, 554, 816, 816, 823, 823, 854, 854, 872, 872, 929, 929, 941, 941, 948, 948, 960, 960], "q = (1/2, 1/2, 1/2)": [100, 100, 100, 100, 114, 114, 114, 114, 149, 149, 149, 149, 172, 172, 172, 172, 197, 197, 197, 197, 216, 216, 216, 216, 228, 228, 228, 228, 296, 296, 296, 296, 325, 325, 325, 325, 382, 382, 382, 382, 408, 408, 408, 408, 423, 423, 423, 423, 463, 463, 463, 463, 543, 543, 543, 543, 816, 816, 816, 816, 865, 865, 865, 865, 931, 931, 931, 931, 959, 959, 959, 959], "q = (0, 1/2, 1/2)": [103, 103, 107, 107, 118, 118, 132, 132, 145, 145, 152, 152, 169, 169, 171, 171, 176, 176, 185, 185, 203, 203, 219, 219, 224, 224, 241, 241, 300, 300, 302, 302, 331, 331, 333, 333, 372, 372, 385, 385, 405, 405, 409, 409, 411, 411, 449, 449, 452, 452, 457, 457, 536, 536, 551, 551, 816, 816, 820, 820, 855, 855, 871, 871, 931, 931, 933, 933, 949, 949, 966, 966]}, "dispersion_cm-1": {"(ζ, 0, 0)": {"ζ = 0": [0, 0, 0, 67, 100, 104, 119, 124, 129, 131, 137, 151, 160, 173, 175, 181, 182, 188, 193, 203, 223, 232, 233, 235, 240, 242, 259, 266, 274, 289, 296, 331, 337, 347, 363, 369, 375, 382, 382, 401, 402, 402, 407, 409, 420, 421, 422, 430, 434, 439, 490, 492, 500, 520, 530, 559, 808, 817, 818, 833, 840, 859, 882, 885, 912, 925, 934, 943, 946, 947, 959, 963], "ζ = 1/4*": [29, 34, 61, 64, 87, 109, 116, 129, 132, 136, 143, 153, 158, 170, 172, 176, 184, 187, 192, 202, 216, 223, 223, 224, 241, 246, 255, 258, 286, 299, 310, 335, 339, 346, 357, 363, 371, 381, 386, 399, 402, 406, 407, 408, 414, 421, 429, 430, 432, 433, 491, 497, 498, 514, 537, 556, 811, 816, 821, 831, 842, 856, 883, 885, 914, 922, 935, 940, 949, 951, 957, 962], "ζ = 1/2": [50, 50, 64, 64, 113, 113, 120, 120, 136, 136, 140, 140, 161, 161, 177, 177, 191, 191, 197, 197, 208, 208, 214, 214, 245, 245, 254, 254, 299, 299, 336, 336, 344, 344, 346, 346, 377, 377, 393, 393, 404, 404, 411, 411, 417, 417, 425, 425, 433, 433, 495, 495, 506, 506, 548, 548, 814, 814, 826, 826, 849, 849, 884, 884, 918, 918, 937, 937, 953, 953, 957, 957]}, "(0, ζ, 0)": {"ζ = 0": [0, 0, 0, 67, 100, 104, 124, 129, 131, 137, 141, 151, 160, 173, 175, 181, 182, 185, 193, 199, 203, 232, 233, 235, 235, 240, 259, 270, 274, 289, 296, 311, 331, 347, 353, 363, 369, 382, 395, 400, 401, 402, 407, 409, 420, 421, 422, 430, 439, 451, 455, 492, 500, 530, 559, 578, 808, 815, 817, 818, 833, 841, 859, 885, 912, 925, 934, 943, 946, 947, 963, 991], "ζ = 1/4*": [41, 46, 59, 76, 103, 111, 116, 123, 123, 137, 142, 145, 153, 166, 177, 179, 181, 186, 197, 212, 217, 221, 223, 226, 238, 238, 262, 277, 279, 285, 306, 311, 329, 347, 347, 359, 372, 381, 395, 399, 403, 403, 404, 405, 407, 415, 423, 427, 448, 451, 454, 467, 526, 540, 556, 573, 809, 814, 817, 818, 834, 839, 862, 881, 914, 923, 928, 929, 951, 957, 970, 988], "ζ = 1/2": [83, 83, 83, 83, 103, 103, 105, 105, 113, 113, 148, 148, 169, 169, 175, 175, 195, 195, 197, 197, 206, 206, 232, 232, 240, 240, 257, 257, 302, 302, 307, 307, 332, 332, 353, 353, 378, 378, 394, 394, 396, 396, 406, 406, 411, 411, 419, 419, 452, 452, 456, 456, 546, 546, 558, 558, 812, 812, 818, 818, 836, 836, 871, 871, 920, 920, 923, 923, 958, 958, 980, 980]}, "(0, 0, ζ)": {"ζ = 0": [0, 0, 0, 67, 100, 104, 119, 124, 129, 131, 140, 151, 160, 173, 175, 181, 182, 185, 188, 193, 203, 232, 233, 235, 235, 259, 266, 274, 289, 294, 303, 311, 331, 347, 353, 363, 369, 382, 386, 395, 401, 402, 407, 409, 420, 421, 430, 434, 439, 449, 455, 492, 520, 529, 530, 559, 808, 815, 818, 833, 833, 841, 877, 885, 912, 934, 934, 943, 946, 947, 963, 973], "ζ = 1/4*": [53, 56, 85, 108, 110, 111, 117, 120, 134, 136, 141, 154, 167, 174, 175, 176, 179, 186, 187, 192, 201, 218, 228, 228, 230, 236, 254, 265, 278, 295, 300, 314, 315, 338, 350, 356, 359, 368, 389, 399, 405, 409, 415, 415, 421, 422, 432, 432, 441, 450, 465, 504, 515, 524, 532, 561, 813, 815, 820, 827, 843, 851, 874, 879, 920, 929, 936, 943, 946, 954, 957, 968], "ζ = 1/2": [98, 98, 112, 112, 117, 117, 126, 126, 142, 142, 147, 147, 159, 159, 172, 172, 179, 179, 190, 190, 215, 215, 222, 222, 227, 227, 229, 229, 288, 288, 306, 306, 313, 313, 352, 352, 363, 363, 401, 401, 406, 406, 411, 411, 423, 423, 440, 440, 443, 443, 490, 490, 515, 515, 554, 554, 816, 816, 823, 823, 854, 854, 872, 872, 929, 929, 941, 941, 948, 948, 960, 960]}}, "density_of_states": {"bin_width_cm-1": 50, "percent_of_modes": [0, 4, 11, 11, 11, 4, 8, 6, 13, 3, 4, 2, 0, 0, 0, 0, 7, 4, 6, 5]}, "mean_frequency_cm-1": 421, "mean_frequency_by_element_cm-1": {"Mg": 289, "Se": 348, "O": 472}, "debye_temperature_of_the_mean_frequency_K": 808, "widest_gap_cm-1": 230, "branch_groups": [{"branches": 56, "range_cm-1": [0, 578], "kinetic_energy_percent": {"O": 62, "Mg": 21, "Se": 17}}, {"branches": 8, "range_cm-1": [808, 885], "kinetic_energy_percent": {"O": 85, "Se": 14}}, {"branches": 8, "range_cm-1": [912, 991], "kinetic_energy_percent": {"O": 84, "Se": 15}}], "zero_point_energy_meV_per_atom": 78.3, "vibrational_free_energy_meV_per_atom": {"50 K": 78, "100 K": 77, "200 K": 69, "298 K": 53, "600 K": -26, "1000 K": -186}, "vibrational_entropy_J_per_K_mol_atoms": {"50 K": 1.0, "100 K": 4.3, "200 K": 11.6, "298 K": 17.9, "600 K": 32.1, "1000 K": 44.0}, "isochoric_heat_capacity_J_per_K_mol_atoms": {"50 K": 2.5, "100 K": 7.3, "200 K": 14.0, "298 K": 17.7, "600 K": 22.3, "1000 K": 23.9}, "isochoric_specific_heat_at_298_K_J_per_g_K": 0.634, "mean_on_site_force_constant_N_per_m": {"Mg": 147, "Se": 983, "O": 288}, "rms_displacement_along_one_axis_at_298_K_Å": {"Mg": 0.096, "Se": 0.072, "O": 0.096}, "rms_displacement_along_one_axis_at_0_K_Å": {"Mg": 0.056, "Se": 0.035, "O": 0.059}, "rms_displacement_by_axis_at_298_K_Å": {"Mg": {"a": 0.095, "b": 0.091, "c": 0.101}, "Se": {"a": 0.067, "b": 0.077, "c": 0.071}, "O": {"a": 0.096, "b": 0.093, "c": 0.098}}}, "ground_state": {"method": "r²SCAN", "program": "dft", "energy_above_hull_meV_per_atom": 0, "magnetic_order": "none"}, "notes_on_the_results": {"notes": ["The zone's boundary is listed only where a wave doubles the cell. The softest mode there has 45% of its kinetic energy on Se, 41% on O and 14% on Mg, and moves the atoms mostly along c. O moves furthest."]}, "run_times": {"this_property": ["r²SCAN single point, 25 runs (24 atoms, 32 k-points): 21 to 34 s each on 4 vCPUs (AMD EPYC), summing to 11 min.", "r²SCAN single point, 72 runs (48 atoms, 16 k-points): 14 to 31 s each on 16 vCPUs (AMD EPYC), summing to 21 min.", "r²SCAN DFPT permittivity and Born charges with their ground state (24 atoms, 36 k-points, further k-points of its own for the field's response): 18 s on 16 vCPUs (AMD EPYC).", "phonopy, phonon spectrum and thermal properties from given force constants (24 atoms): 6 s on 4 vCPUs (AMD EPYC).", "phonopy, phonon density of states from given force constants (24 atoms): 3 s on 4 vCPUs (AMD EPYC).", "phonopy, phonon dispersion from given force constants (24 atoms): 3 s on 4 vCPUs (AMD EPYC).", "Together these used 6.5 vCPU-hours."]}}